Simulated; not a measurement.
{"series": "Core levels after adsorption of the hydrides of C, N, O and F on amorphous InGaZnO₄ with 6.9 OH per nm²", "what_changes": "the element", "about": "These values are gathered from the members' own records, and the series may have further members that aren't given here. A pair of members is compared in the methods that have both. The methods disagree on it if two put it in opposite orders, each by more than any stated margin, and it's otherwise too close to tell if one is within that margin. Signs are counted likewise. A percentage is null where the mean size is within the margin. Agreement between methods doesn't show that they're right.", "quantities": [{"quantity": "shift of the named atom's line from the free molecule's, in eV", "methods_and_checks": ["Plane-wave PAW DFT in VASP 6.6.1, as the difference of total energies with and without a core hole, corrected on a surface for the hole's periodic images. Each functional takes the same structure, which r²SCAN+rVV10 in our DFT code relaxed, mostly from a learned potential's proposal. Each element's binding energies are tied to one measured line, so the functionals' agreement on their size shows little, and it's their changes between members that test them. The runs have a frozen core, and on our test molecules r²SCAN's 2p shifts of Al, Si, P and S were on average 6 to 7% larger than all-electron PySCF's, by up to 0.6 eV, and some metals' were off by as large a share or more. A small shift whose initial- and final-state parts nearly cancel can be off by a larger one. A member with unlike atoms of an element gives the sort that its note names. Unless the quantity names an element, that atom can be of another element from one member to the next, as the one that binds comes first. Outside metals each face has its own zero, its vacuum level, so a change of binding energy between faces includes that of their potentials, and spectra wouldn't show it as it stands. Members can differ in their site and coverage, and their own records have the known errors."], "members": [{"member": "NH3", "note": "1s of N in NH3, bonded to 3 H, and to Ga of the surface; counted from free NH3's N bonded to 3 H; its sort is unchecked against measurements", "r²SCAN": -0.16, "HSE06": -0.08, "PBEsol": -0.3}, {"member": "H2O", "note": "1s of O in H2O, bonded to 2 H, and to Ga of the surface; counted from free H2O's O bonded to 2 H; its sort is unchecked against measurements", "r²SCAN": -2.17, "HSE06": -2.14, "PBEsol": -2.34}, {"member": "HF", "note": "1s of F in HF (which has no bond to the surface), bonded to H; counted from free HF's F bonded to H; its sort is unchecked against measurements", "r²SCAN": -4.86, "HSE06": -4.92, "PBEsol": -4.88}], "agreement": {"margin": 0.1, "all methods": {"on_each_member's_sign": {"agree": 2, "disagree": 0, "too_close_to_tell": 1}, "on_each_pair's_order": {"agree": 3, "disagree": 0}}, "HSE06 against r²SCAN": {"on_each_member's_sign": {"agree": 2, "disagree": 0, "too_close_to_tell": 1}, "on_each_pair's_order": {"agree": 3, "disagree": 0}, "mean_difference": 0.0167, "mean_absolute_difference_as_percent_of_the_mean_size": 2.4, "mean_absolute_difference_in_changes_between_members_as_percent_of_their_mean_size": 3.0}, "PBEsol against r²SCAN": {"on_each_member's_sign": {"agree": 3, "disagree": 0}, "on_each_pair's_order": {"agree": 3, "disagree": 0}, "mean_difference": -0.11, "mean_absolute_difference_as_percent_of_the_mean_size": 4.6, "mean_absolute_difference_in_changes_between_members_as_percent_of_their_mean_size": 3.2}}}, {"quantity": "shift from the substrate's own line, of a surface atom that the species has changed, in eV", "methods_and_checks": ["Plane-wave PAW DFT in VASP 6.6.1, as the difference of total energies with and without a core hole, corrected on a surface for the hole's periodic images. Each functional takes the same structure, which r²SCAN+rVV10 in our DFT code relaxed, mostly from a learned potential's proposal. Each element's binding energies are tied to one measured line, so the functionals' agreement on their size shows little, and it's their changes between members that test them. The runs have a frozen core, and on our test molecules r²SCAN's 2p shifts of Al, Si, P and S were on average 6 to 7% larger than all-electron PySCF's, by up to 0.6 eV, and some metals' were off by as large a share or more. A small shift whose initial- and final-state parts nearly cancel can be off by a larger one. A member with unlike atoms of an element gives the sort that its note names. Unless the quantity names an element, that atom can be of another element from one member to the next, as the one that binds comes first. Outside metals each face has its own zero, its vacuum level, so a change of binding energy between faces includes that of their potentials, and spectra wouldn't show it as it stands. Members can differ in their site and coverage, and their own records have the known errors."], "members": [{"member": "NH3", "note": "2p3/2 of surface Ga bonded to 4 O, and to N of the species; its sort is unchecked against measurements", "r²SCAN": 0.51, "HSE06": 0.54, "PBEsol": 0.52}, {"member": "H2O", "note": "2p3/2 of surface Ga bonded to 4 O, and to O of the species; its sort is unchecked against measurements", "r²SCAN": 0.51, "HSE06": 0.55, "PBEsol": 0.5}, {"member": "HF", "note": "2p3/2 of surface Zn bonded to 4 O; its sort is unchecked against measurements", "r²SCAN": 0.18, "HSE06": 0.18, "PBEsol": 0.19}], "agreement": {"margin": 0.1, "all methods": {"on_each_member's_sign": {"agree": 3, "disagree": 0}, "on_each_pair's_order": {"agree": 2, "disagree": 0, "too_close_to_tell": 1}}, "HSE06 against r²SCAN": {"on_each_member's_sign": {"agree": 3, "disagree": 0}, "on_each_pair's_order": {"agree": 2, "disagree": 0, "too_close_to_tell": 1}, "mean_difference": 0.0233, "mean_absolute_difference_as_percent_of_the_mean_size": 5.8, "mean_absolute_difference_in_changes_between_members_as_percent_of_their_mean_size": 12.1}, "PBEsol against r²SCAN": {"on_each_member's_sign": {"agree": 3, "disagree": 0}, "on_each_pair's_order": {"agree": 2, "disagree": 0, "too_close_to_tell": 1}, "mean_difference": 0.00333, "mean_absolute_difference_as_percent_of_the_mean_size": 2.5, "mean_absolute_difference_in_changes_between_members_as_percent_of_their_mean_size": 6.1}}}]}